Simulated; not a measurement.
{"formula": "LiTa3O8", "space_group": "C2/c", "property": "point defect", "of": {"defect": "Ta vacancy", "site": ["Ta", "8f", 0.2406, 0.0868, 0.7463]}, "method": {"name": "HSE06 supercell at one k-point, with the atoms relaxed from where r²SCAN left them after a search in PBEsol, and corrected for its size, with r²SCAN's changes of energy in a larger supercell of 192 atoms", "program": "VASP 6.6.1, with our DFT code for the band gap and the permittivities, and pydefect 0.10.1 for the correction", "known_error": "This sort of defect wasn't checked systematically, but donors' levels deeper than 0.1 eV were 0.3 eV from measured ones on average, and anion vacancies' 0.5 eV; those tests had no larger supercell and no relaxation in the hybrid."}, "notes": ["Each charge's spin was chosen at a k-point that splits degenerate levels, and in PBEsol unless another came close there, so a higher one may be the true one. Only the nearest neighbours are listed, so longer bonds may be left out. An element's sites are numbered in the order in which the structure lists them.", "The remaining notes are on the crystal's structure and ground state.", "In a wide-gap oxide of Ti, V, Nb, Ta, Mo or W, the gap in r²SCAN is typically 0 to 15% below the measured edge of absorption, by our tests."], "caution": "Some of these results are doubtful; see the notes after them.", "structure": {"cell": {"a": 9.429, "b": 11.565, "c": 5.045, "beta": 90.95}, "sites": [["Li", "4e", 0, 0.1571, 0.25], ["Ta", "4e", 0, 0.6692, 0.25], ["Ta", "8f", 0.2406, 0.0868, 0.7463], ["O", "8f", 0.1167, 0.197, 0.6048], ["O", "8f", 0.1166, 0.3219, 0.0754], ["O", "8f", 0.1325, 0.4365, 0.5817], ["O", "8f", 0.1461, 0.0491, 0.0639]], "relaxed_in": "r²SCAN", "starting_structure": "a calculated one from the Materials Project"}, "values": {"host_band_gap_eV": 4.98, "stable_charges": null, "transition_levels": [{"charges": "+3/+2", "above_valence_band_eV": 0.96, "below_conduction_band_eV": 4.02}, {"charges": "+2/0", "above_valence_band_eV": null, "below_conduction_band_eV": null}, {"charges": "0/-1", "above_valence_band_eV": 2.11, "below_conduction_band_eV": 2.87}, {"charges": "-1/-2", "above_valence_band_eV": 2.32, "below_conduction_band_eV": 2.66}, {"charges": "-2/-5", "above_valence_band_eV": 2.56, "below_conduction_band_eV": 2.42}], "capture_of_a_carrier": {"charge_before": -1, "captures": "electron", "zero_phonon_line_eV": 2.66, "relaxation_energy_eV": 1.99, "mean_phonon_energy_meV": 85, "huang_rhys_factor": null, "classical_barrier_to_nonradiative_capture_eV": 0.06, "emission_peak_if_radiative_eV": null, "emission_width_at_300_K_eV": null}}, "ground_state": {"method": "r²SCAN", "program": "our DFT code", "energy_above_hull_meV_per_atom": 0, "magnetic_order": "none"}, "notes_on_the_results": {"notes": ["Charges from +3 to −5 were calculated, in a supercell of 96 atoms whose images lie 10.1 Å apart. There, at one mean-value k-point, away from Γ, VASP relaxed 168 defect structures with PBEsol, and then, with r²SCAN, the best at each charge that the defect held. A relaxation stops, often at its first step in the second functional, once it is predicted to gain under 4 meV more in the first or 8 meV in the second, and that gain is counted. One that runs out of steps may have up to 50 meV left. The size correction (after Kumagai and Oba) uses a static permittivity of 24 to 30 by axis. Each of two sites of Ta had its own search through the charges. The numbers here are for the site Ta2, on which the defect costs least in r²SCAN, to within 0.1 eV, in mid-gap.", "VASP then relaxed the perfect cell and ten of the defect's structures in HSE06, on the same lattice. The perfect cell's atoms moved by up to 0.02 Å, which gained 0.12 eV, and the defect's structures were given the same moves beforehand. The valence-band top is the perfect cell's highest level, moved by r²SCAN's step from its k-point to the true top. The gap of 4.98 eV is HSE06's by our DFT code on r²SCAN's structure, plus the 0.04 eV by which relaxing widened it at the cell's k-point. These values leave out spin–orbit coupling, which narrows the ground state's gap by 0.03 eV.", "The study in r²SCAN has these doubts. The closed shell at a charge of +1 came out unstable beside a stable open one, from whose structure it wasn't started. So a lower form or spin of it may have been missed, and its energy and levels aren't settled. With the Fermi level at the conduction-band bottom, Li on Ta's site and a distant vacancy of Li together cost 1.2 eV less, so there this vacancy may turn into such a pair. The hybrid started only from its structures, so a level beside a charge of +1 isn't settled here either.", "With r²SCAN, VASP also relaxed the states that are stable or nearly so in a larger supercell, of 192 atoms whose images lie 13.7 Å apart, and corrected them likewise. That changed their energies by +0.30 eV at +3, +0.23 eV at +2, +0.10 eV at +1, +0.11 eV at 0, +0.14 eV at −1, +0.07 eV at −2, +0.12 eV at −3, +0.30 eV at −4 and +0.41 eV at −5. HSE06 wasn't run in that cell, and its energies at those charges are given the same changes. A still larger cell might move a level by up to as much again, either way.", "As the Fermi level rises through the gap, the defect's charge seems to go from +3 to +2, then 0, then −1, then −2, then −5. (+3/+2) lies 0.96 eV above the valence-band top and 4.02 eV below the conduction-band bottom. (+2/0) isn't settled, and came out 1.42 eV above the valence-band top and 3.56 eV below the conduction-band bottom. It takes more than one electron at once (negative U), and there the charge +1 lies 0.54 eV higher. (0/−1) lies 2.11 eV above the valence-band top and 2.87 eV below the conduction-band bottom. (−1/−2) lies 2.32 eV above the valence-band top and 2.66 eV below the conduction-band bottom. (−2/−5) lies 2.56 eV above the valence-band top and 2.42 eV below the conduction-band bottom. It takes more than one electron at once (negative U), and there the charge −3 lies 0.11 eV higher and −4 lies 0.51 eV higher.", "Counting from the valence-band top, the study from r²SCAN's energies, in HSE06's gap of 4.94 eV on r²SCAN's structure, has (+3/+2) at 0.86 eV; (+2/0) at 1.25 eV; (0/−1) at 2.03 eV; (−1/−2) at 2.25 eV; (−2/−5) at 2.43 eV. Not all of that study's levels are settled.", "At a charge of −5, its 5 nearest O (at first 1.86 to 2.07 Å away) move about 0.25 Å outwards. At a charge of −2, with one unpaired electron and 94% of the atoms' spin on two O, its 5 nearest O (at first 1.86 to 2.07 Å away) move by up to 0.2 Å outwards and 0.3 Å inwards, and two O have formed a bond of 1.31 Å. At a charge of −1, with two unpaired electrons and 94% of the atoms' spin on two O, one O atom nearby moves 1.6 Å, into the empty site, and then has 1 O at 1.22 Å. At a charge of 0, with one unpaired electron and 82% of the atoms' spin on two O, one O atom nearby moves 1.9 Å, into the empty site, and then has 2 O at 1.32 to 1.35 Å. At a charge of +2, with one unpaired electron and 80% of the atoms' spin on two O, one O atom nearby moves 2.8 Å, into the empty site, and then has 2 O at 1.30 to 1.37 Å, while one other O atom moves 1.5 Å away from the site, and 5 atoms have between them formed 3 O–O bonds of 1.30 to 1.44 Å.", "At a charge of +1 it can rearrange, but the best such structure that was found misses being stable by 0.54 eV where it comes nearest: one O atom nearby moves 2.2 Å, into the empty site, and then has 2 O at 1.26 Å.", "The defect's own relaxation in HSE06 gained 0.06 eV at +3, 0.06 eV at +2, 0.13 eV at +1, 0.04 eV at 0, 0.05 eV at −1, 0.03 eV at −2, 0.04 eV at −3, 0.07 eV at −4 and 0.02 eV at −5.", "At a charge of −1 the defect can capture an electron from the conduction-band bottom, which frees 2.66 eV. The atoms then move, by 6.8 amu^½ Å in mass-weighted distance, and give 1.99 eV to phonons, so the emission peaks at 0.67 eV. Of that relaxation, 0.32 eV is the correction for the cell's size, mostly for the ions' polarisation beyond it. The motion and its forces are only those within the cell. By the forces that set off that motion, the phonons' mean energy is 85 meV, and so the Huang–Rhys factor is 24. That makes the band 0.97 eV wide at half its height in the cold, and 1.00 eV at 300 K. The two states' parabolas cross 0.06 eV up, which is the classical barrier to capture without light. Any error in HSE06's gap passes into these energies. Stiff modes rule the phonons' mean energy, and far softer ones the atoms' motion, so that Huang–Rhys factor can't be trusted. By these energies so much of what the capture frees goes to phonons that it would hardly give light, so its peak and width are only for information. In our one test, HSE06 put the emission of C in GaN 0.6 eV too low.", "At a charge of −3 or above, the vacancy's holes can bond the anions around it in many ways. So further starting structures brought those anions together, or moved one towards the empty site. The most promising new structures, if any, were also relaxed in r²SCAN, and count where it finds them clearly lower. A still lower one isn't ruled out. At a charge of −5 the correction for the cell's size is 2.3 eV. It takes the charge as a point, and hasn't been tested here at so high a charge, so what rests on that state is less sure than usual.", "The levels on the other site are only for information, and are from r²SCAN's energies in the first supercell, counted from HSE06's valence-band top. On Ta1 it costs 0.69 eV more in mid-gap, and has (+3/+2) at 0.88 eV; (+2/−1) at 1.67 eV; (−1/−5) at 1.99 eV.", "The charge −1 is stable by only 0.10 eV, which is within this method's error, so it may not be stable at all. In the study in r²SCAN, the last hole at a charge of +3 is bound hardly more deeply, if at all, than one that traps itself in the perfect crystal, which gains 0.77 eV with its self-interaction avoided. So it may belong or pass to the host, and that charge may not be stable. In such a compound of Ta, HSE06's gap may be too wide as well as too narrow, and the levels' depths err with it."]}, "run_times": {"this_property": ["Our DFT code, r²SCAN single point (24 atoms, 36 k-points): 7 s on 4 vCPUs (AMD EPYC 9R45).", "Our DFT code, HSE06 single point with band energies (24 atoms, 24 k-points, bands at 6 k-points): 64 s on 16 vCPUs (AMD EPYC).", "Our DFT code, r²SCAN single point with band energies (24 atoms, 90 k-points, bands at 4 k-points): 7 s on 16 vCPUs (AMD EPYC).", "Our DFT code, r²SCAN DFPT Γ-point phonons, permittivity and Born charges with their ground state (24 atoms, 36 k-points, further k-points of its own for the field's response): 52 s on 16 vCPUs (AMD EPYC).", "pydefect, finite-size charge corrections, 232 runs: 2 to 5 s each on 4 vCPUs, summing to 9.8 min.", "Its runs, timed or not, include those on the perfect crystal, and the semilocal search for the defect's structures."]}}